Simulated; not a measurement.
{"property": "adsorption energy", "adsorbate": "CCTBA", "adsorbate_name": "dicobalt hexacarbonyl tert-butylacetylene", "adsorbate_formula": "C12H10Co2O6", "surface": "bare Ta(110)", "series": ["Adsorption of CCTBA on the close-packed faces of bare metals, changing the metal"], "definition": "The energy of the slab with one adsorbate, less those of the relaxed clean slab and the free adsorbate, so that a negative one means binding. It has no zero-point, thermal or spin–orbit term.", "method": "Plane-wave PAW DFT, with a dipole correction and Gaussian smearing of 0.2 eV, extrapolated to none. r²SCAN+rVV10 relaxed the slabs at a cutoff of 570 eV with a shifted 3×3 mesh. rev-vdW-DF2 and vdW-DF2 each relaxed the lowest structure and its references again, with no search of its own (so a looser form may be lower in it) and with the slab scaled to its own lattice, at 510 eV (570 for vdW-DF2). The free adsorbate is in a box, at Γ with 0.01 eV of smearing, relaxed from a conformer that the learned potential OrbMol chose. The DFT code's cutoffs are the middle of a smooth edge, and its single points have its search for lower electronic states. The slab's runs have no spin, and that with the adsorbate was tested for a magnetic state.", "slab": "The slab was cut from the bulk crystal, with 4 atomic layers. The lowest 2 are held at the bulk's places. Its cell has 64 Ta, and one adsorbate on one side, which is 0.81 per nm².", "search": "The learned potential PET-MAD with D3 and another learned potential proposed poses from 240 starts and 64 further moves. DFT took a few steps in 17 trials, and went on to relax 4. The search was for the whole molecule, and didn't look for its reactions, whose products may lie much lower. A further search with PET-MAD, from 80 more starts, let the molecule's ligands slip on its metal, and DFT's trials include its best whole poses. Starts were put in contact, so a barrier may lie between the gas and a structure here.", "known_errors": "Against 16 measured energies of NH₃ and small organic molecules on Cu, Ag, Au and Pt, r²SCAN+rVV10 failed our check. It missed them by 0.22 eV on average (31% of their mean), always binding too strongly, and changes between like cases by 0.22 eV (42%). The other methods' errors in the energies were 11% in rev-vdW-DF2, 34% in vdW-DF2 and 55% in RPBE (4 cases). None of those adsorbates had Co. Against the RPA on its own structures, on Cu, Ru, Mo and TiN, r²SCAN+rVV10 bound molecules more strongly by 0.42 eV on average (44%, in 38 cases), and atoms and radicals by 0.45 eV (12%, in 17). rev-vdW-DF2 did so by 21% and 13%. In 70 random cases, two searches that were at least as thorough as this one differed by over 0.05 eV in five (by up to 1.2 eV, or about 50%), and in a sixth only one of them found a minimum with the molecule whole. So a lower structure is missed in a few per cent or more. In 25 cases, 1.3 to 2 times the area moved the energy by 0.02 eV on average (1%), and 0.19 at most. On ten metallic faces two more held layers moved CO's and O's energies by 0.06 eV on average (2%), and by 0.13 at most.", "notes": ["A ligand has slipped or loosened, so that 9 of the molecule's 10 Co–C bonds are still near a normal length."], "doubts": ["Some of these results are doubtful; see the notes after them."], "adsorption_energy_eV": {"r²SCAN+rVV10": -12.23, "rev-vdW-DF2": -10.53, "vdW-DF2": -6.64}, "agreement": "The 3 functionals agree on the sign. They span 5.59 eV, or 46% of r²SCAN+rVV10's value.", "lower_product_from_another_start": {"about": "So in r²SCAN+rVV10 the whole adsorbate is at best metastable. The barrier to this wasn't calculated and may be high, and other products may lie lower.", "binding": "It is split into C12H9Co2O6 (bonded to the surface's Ta) and H (bonded to the surface's Ta). Within the adsorbate 1 C–H bond opened.", "energy_from_the_same_zero_eV": {"r²SCAN+rVV10": -13.29, "rev-vdW-DF2": -11.54, "vdW-DF2": -7.66}}, "in_r²SCAN+rVV10": {"geometry": {"about": "A bond here is a distance within 0.4 Å of the sum of two covalent radii, or 0.3 Å with H.", "binding": "4 of its C are each bonded to 3 Ta of the surface; 1 of its Co is bonded to 2 Ta of the surface; 1 of its O is bonded to 2 Ta of the surface; 1 of its C is bonded to 2 Ta of the surface; 1 of its Co is bonded to 1 Ta of the surface; 3 of its O are each bonded to 3 Ta of the surface; 1 of its C is bonded to 1 Ta of the surface. Within the adsorbate 1 Co–C bond opened.", "bonds_to_the_surface": {"adsorbate C (which had bonds to 1 Co and 1 O) to surface Ta": {"ang": [2.1, 2.12, 2.14, 2.15, 2.17, 2.19, 2.2, 2.22, 2.27, 2.27, 2.32, 2.33], "bond_index_ICOBI": [0.78, 0.53, 0.64, 0.62, 0.48, 0.62, 0.45, 0.42, 0.36, 0.41, 0.37, 0.35]}, "adsorbate Co (which had bonds to 5 C and 1 Co) to surface Ta": {"ang": [2.65, 2.69, 2.71], "bond_index_ICOBI": [0.24, 0.21, 0.16]}, "adsorbate O (which had bonds to 1 C) to surface Ta": {"ang": [2.1, 2.17, 2.18, 2.23, 2.26, 2.26, 2.26, 2.3, 2.31, 2.32, 2.42], "bond_index_ICOBI": [0.45, 0.37, 0.36, 0.33, 0.27, 0.28, 0.28, 0.23, 0.23, 0.29, 0.22]}, "adsorbate C (which had bonds to 1 C, 1 H and 2 Co) to surface Ta": {"ang": [2.21, 2.25], "bond_index_ICOBI": [0.52, 0.43]}, "adsorbate C (which had bonds to 2 C and 2 Co) to surface Ta": {"ang": [2.53], "bond_index_ICOBI": [0.24]}}, "height_of_its_lowest_C_over_the_outermost_Ta_ang": 1.29, "its_most_changed_bonds_free_and_adsorbed_ang": {"Co–C": [[1.94, 2.989], [1.749, 1.976], [1.787, 1.981], [1.944, 2.126]], "C–O": [[1.144, 1.405], [1.143, 1.39], [1.142, 1.384], [1.141, 1.359]], "Co–Co": [[2.445, 2.692]]}, "largest_move_in_the_slab_but_for_H_ang": {"Ta": 0.38}, "shortest_distance_to_its_periodic_images_ang": 3.01}, "parts_of_the_energy_eV": {"straining_the_slab": 1.08, "straining_the_adsorbate": 14.09, "between_its_periodic_images_without_the_slab": -0.02, "joining_the_two_in_those_shapes": -27.39}, "rVV10's_term_within_the_whole_eV": -1.59, "bader_charges_e": {"net_on_the_adsorbate's_atoms": -6.77, "at_its_closest_bonds_before_and_after": {"adsorbate Co (which had bonds to 5 C and 1 Co)": [0.66, 0.47], "adsorbate C (which had bonds to 1 C, 1 H and 2 Co)": [-0.32, -0.83], "adsorbate C (which had bonds to 1 Co and 1 O)": [1.02, -0.34], "adsorbate O (which had bonds to 1 C)": [-1.19, -1.18]}}, "dipole_of_the_free_adsorbate_debye": 2.81, "work_function_clean_and_covered_eV": [4.98, 4.61], "d_band_centre_of_the_clean_site_from_the_fermi_level_eV": {"Ta": 1.24}, "other_relaxed_structures": [{"binding": "2 of its C are each bonded to 4 Ta of the surface; 2 of its C are each bonded to 3 Ta of the surface; 2 of its Co are each bonded to 2 Ta of the surface; 2 of its O are each bonded to 3 Ta of the surface; 1 of its C is bonded to 1 Ta of the surface; 2 of its O are each bonded to 2 Ta of the surface.", "closest_bonds": ["adsorbate C (which had bonds to 1 Co and 1 O) to surface Ta, 2.07 Å", "adsorbate C (which had bonds to 1 Co and 1 O) to surface Ta, 2.07 Å"], "energy_from_the_same_zero_eV": -11.64}], "structure": {"about": "In Å, from the slab's nearest atom, with z along the outward normal.", "cell_ang": [[11.41, 0.0, 0.0], [-3.803, 10.757, 0.0], [0.0, 0.0, 31.0]], "adsorbate": ["C 5.29 4.84 4.51", "C 5.06 3.41 4.01", "C 6.43 2.76 3.74", "C 4.40 2.63 5.14", "C 4.27 3.40 2.67", "C 4.65 4.40 1.74", "Co 2.55 4.52 2.04", "C 1.95 4.86 3.64", "O 1.50 5.08 4.67", "C 0.85 3.97 1.30", "O -0.38 4.59 1.42", "C 2.56 6.37 1.33", "O 1.51 7.27 1.39", "Co 3.08 1.89 2.15", "C 4.42 0.81 1.40", "O 4.48 -0.59 1.44", "C 2.48 1.12 3.64", "O 1.97 0.53 4.47", "C 1.45 1.13 1.33", "O 0.14 1.30 1.65", "H 5.75 4.80 5.50", "H 4.36 5.40 4.60", "H 5.98 5.41 3.88", "H 6.99 3.32 2.98", "H 7.02 2.76 4.66", "H 6.32 1.73 3.39", "H 3.37 2.96 5.32", "H 4.39 1.56 4.94", "H 4.96 2.78 6.06", "H 5.28 5.21 2.16"], "nearest_atoms_of_the_slab": ["Ta 0.00 0.00 0.00", "Ta 2.83 0.14 0.08", "Ta 1.09 5.56 -0.09", "Ta 3.97 5.52 -0.04", "Ta 2.01 2.86 -0.12", "Ta 5.94 0.04 -0.02", "Ta 0.08 8.27 0.07", "Ta 4.83 2.67 0.31", "Ta -1.86 5.49 0.01", "Ta 3.07 8.13 -0.01", "Ta -0.78 2.78 0.13", "Ta 6.80 5.40 0.06", "Ta 7.74 2.73 -0.07", "Ta -2.75 0.00 -0.02", "Ta 1.02 1.41 -2.33", "Ta 0.08 4.11 -2.32", "Ta 5.88 8.12 -0.08", "Ta 2.03 6.85 -2.35", "Ta 3.90 1.44 -2.29", "Ta 4.84 -1.25 -2.26"]}}, "as_the_other_functionals_relaxed_it": {"rev-vdW-DF2": {"lattice_longer_by_percent": 0.2, "binding": "4 of its C are each bonded to 3 Ta of the surface; 1 of its Co is bonded to 2 Ta of the surface; 1 of its O is bonded to 2 Ta of the surface; 1 of its C is bonded to 2 Ta of the surface; 3 of its O are each bonded to 3 Ta of the surface; 1 of its C is bonded to 1 Ta of the surface. Within the adsorbate 1 Co–C bond opened.", "bond_from_its_C_to_Ta_ang": 2.12}, "vdW-DF2": {"lattice_longer_by_percent": 2.7, "binding": "4 of its C are each bonded to 3 Ta of the surface; 2 of its O are each bonded to 2 Ta of the surface; 1 of its C is bonded to 2 Ta of the surface; 1 of its Co is bonded to 1 Ta of the surface; 2 of its O are each bonded to 3 Ta of the surface; 1 of its C is bonded to 1 Ta of the surface. Within the adsorbate 1 Co–C bond opened.", "bond_from_its_C_to_Ta_ang": 2.13}}, "orbital_levels_from_the_vacuum_eV": {"about": "An empty level within 1.2 eV of the vacuum is left out.", "r²SCAN+rVV10": {"free_adsorbate": {"highest_filled": -6.08, "lowest_empty": -3.33}}}, "notes_on_the_results": {"doubts": ["It counts as whole, but has 1 Co–C bond stretched by over 18%, and so has gone part of the way to a reaction."]}, "runs_below": "They are those on the slab with its adsorbate, and any that ran out of memory. The references' had like inputs, and are left out with their warnings. The first steps were stopped after six on purpose, which the DFT code can call a failure.", "run_times": ["relaxations with a learned potential, and not DFT (94 atoms): 50 s on one shared H100.", "search for poses with the learned potential PET-MAD-S 1.6.0 and D3, 2 runs (94 atoms): 703 to 974 s each on 16 vCPUs (Intel Xeon).", "run in the DFT code that needed more memory, 17 runs: 124 to 841 s each on 8 vCPUs (AMD EPYC, Intel Xeon).", "r²SCAN+rVV10 first steps from several poses in the DFT code, 5 runs (94 atoms): 1,529 to 3,024 s each on 16 vCPUs (AMD EPYC, Intel Xeon).", "r²SCAN+rVV10 relaxation, 4 runs (94 atoms): 1,590 to 3,366 s each on 16 vCPUs (AMD EPYC, Intel Xeon).", "r²SCAN+rVV10 single point (94 atoms): 4,933 s on 32 vCPUs (Intel Xeon).", "r²SCAN+rVV10 single point, 2 runs (94 atoms): 554 to 708 s each on 16 vCPUs (AMD EPYC, Intel Xeon).", "rev-vdW-DF2 relaxation, 2 runs (94 atoms): 902 to 3,609 s each on 16 vCPUs (AMD EPYC, Intel Xeon).", "rev-vdW-DF2 single point, 2 runs (94 atoms): 136 to 443 s each on 16 vCPUs (AMD EPYC, Intel Xeon).", "vdW-DF2 relaxation, 2 runs (94 atoms): 1,201 to 2,328 s each on 16 vCPUs (AMD EPYC, Intel Xeon).", "vdW-DF2 single point, 2 runs (94 atoms): 173 to 227 s each on 16 vCPUs (AMD EPYC)."]}